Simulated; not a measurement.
{"title": "Diffusion of Cu through CsCl-type RuSi, by Si vacancies", "series": ["Cu in silicides, on a non-metal's site", "Guests in CsCl-type RuSi, on the Si site"], "method": "Plane-wave PAW DFT in our DFT code, in a neutral periodic cell of the ideal crystal, of fixed size, at 0 K, with no zero-point energy or spin–orbit coupling. The learned potential PET-OMat-S 1.0 proposed starting structures, and gives none of the values. r²SCAN relaxed them with quicker settings: a 2×2×2 k-mesh, a smearing of 0.2 eV, coarser grids, larger cores for a host's late metals, and plane waves that fade out around 390 eV. r²SCAN's energies are single points at those structures, on a 6×6×6 mesh (interpolated from a coarser one) with that cutoff at 450 eV and a search for lower electronic and magnetic states, and are extrapolated from a smearing of 0.1 eV to none. PBEsol, RPBE and optB86b-vdW gave single points on the coarse mesh, with spin only where r²SCAN has moments and with those structures stretched to each one's own lattice, and take r²SCAN's correction for the mesh.", "search": "The potential found 12 forms and tried 52 paths between them. r²SCAN then made 12 relaxations, screened the saddles that could matter by single points, and made 2 climbing-image elastic bands, from bent starts. No saddle's vibrations were calculated. The search allows one vacancy, within 5.3 Å of the guest, and at most one host atom on a wrong site, so it leaves out clusters of vacancies. This is diffusion through the perfect lattice, while in a real film grain boundaries are often much faster.", "definitions": "The migration barrier is the highest saddle of the lowest path found on which the guest can travel without end, over the defect's lowest form. The pair has to travel as a whole, so the vacancy must also get round the guest, or leave it and come back. A binding energy is positive where the two attract. The activation energies are the highest saddle over the lone guest on its site, with and without the cost of making the vacancy, and hold at low temperature while few guests are paired. But where a vacancy costs less than the binding energy, most guests on these sites are paired in equilibrium, so the one with equilibrium vacancies counts from the pair, and equals the migration barrier. Clusters aren't allowed for. A guest that prefers another sort of site has to pay that difference too. A removed host atom goes to a reservoir at either of two limits. Each is where the host meets that pure element (hexagonal close-packed Ru; diamond-cubic Si) or, if that comes first, where the other element's vacancies cost nothing. Each method has its own limits, which are named as in r²SCAN. These are outer bounds, which ignore antisites, the host's other compounds and any that the guest would form. A relaxation volume is by how much the defect would swell a free crystal, and directions are on the conventional cell's three axes.", "known_errors": "Against measurements, the main method's activation energies with equilibrium vacancies, taken at a pure element's chemical potential or midway between the two and not at these records' narrower limits, were 51% off on average (2.25 eV, and at worst 101% too high, for Mo in MoSi₂) for 10 cases in TiC, ZrC, NbC, NiAl, MoSi₂, TiSi₂, CoSi₂ and TiN, and 9 were too high. That misses our mark for the values. The other functionals erred alike. The cell's size and the search's limits explain a part. The rest, which wasn't tested, is probably that real samples are off stoichiometry, and diffuse by clusters of defects or along boundaries. So diffusion in a real film may be many decades faster. The barrier wasn't checked apart from the other terms. In tests, a final mesh 1.6 times as dense moved 9 barriers by 0.01 eV on average (0.4% of their size, and 0.03 eV at most), and 21 vacancies' formation energies by 0.03 eV on average (1.4% of their size, and 0.13 eV at most). Cells of twice the size moved 14 barriers by 0.09 eV on average (3.0% of their size, and 0.39 eV at most), and 12 vacancies' formation energies by 0.07 eV on average (2.3% of their size, and 0.29 eV at most). VASP in our DFT code's place moved 7 barriers by 0.01 eV on average (0.3% of their size, and 0.02 eV at most), and 4 vacancies' formation energies by 0.01 eV on average (0.3% of their size, and 0.02 eV at most). The search can miss a lower path or form. Of 53 routes that a test searched again, twice as hard and with other potentials, 4 ended with a saddle or a resting form over 0.1 eV lower, and 2 with one that much higher, by up to 23% of the barrier. Binding energies are less sure in proportion. The denser mesh moved 7 of them by 0.03 eV on average (9% of their size, and 0.06 eV at most), and the larger cells moved 10 by 0.04 eV (10%, and 0.14 eV at most).", "doubts": ["Some of these results are doubtful; see the notes after them."], "host": {"name": "CsCl-type RuSi", "structure": "CsCl type", "space_group": "Pm-3m (221)", "r²SCAN lattice constants, Å": [2.914, 2.914, 2.914], "r²SCAN bulk modulus, GPa": 279, "supercell": "108 sites, at least 12.36 Å from their images", "formation energy, eV per atom": {"r²SCAN": -0.65, "PBEsol": -0.71, "RPBE": -0.6, "optB86b-vdW": -0.59}, "r²SCAN mean Bader charges, e": {"Ru": -0.78, "Si": 0.78}, "r²SCAN chemical potentials, in eV from the pure elements'": {"Si-rich": {"Ru": -1.3, "Si": 0.0}}}, "values": {"migration barrier, eV": {"r²SCAN": 2.24, "PBEsol": 2.25, "RPBE": 1.99, "optB86b-vdW": 2.03}, "vacancy's formation energy, eV": {"against pure Si": {"PBEsol": 0.92, "RPBE": 0.47, "optB86b-vdW": 0.6}, "Ru-rich (where Si vacancies cost nothing)": {"r²SCAN": 0.0, "PBEsol": 0.0, "RPBE": 0.0, "optB86b-vdW": 0.0}, "Si-rich": {"PBEsol": 0.92, "RPBE": 0.47, "optB86b-vdW": 0.6}}, "activation energy with equilibrium vacancies, eV": {"Ru-rich (where Si vacancies cost nothing)": {"r²SCAN": 2.57, "PBEsol": 2.54, "RPBE": 2.21, "optB86b-vdW": 2.25}, "Si-rich": {"r²SCAN": 2.84, "PBEsol": 3.46, "RPBE": 2.68, "optB86b-vdW": 2.86}}, "binding energy of the lowest pair, eV": {"r²SCAN": -0.32, "PBEsol": -0.28, "RPBE": -0.22, "optB86b-vdW": -0.23}, "activation energy at a fixed concentration of vacancies, eV": {"r²SCAN": 2.57, "PBEsol": 2.54, "RPBE": 2.21, "optB86b-vdW": 2.25}, "r²SCAN binding energy of a pair 5.05 Å apart, partly with the quicker settings, eV": -0.49, "the path's highest hop that moves the guest": {"in which": "the guest moves 2.77 Å", "its top over the lowest pair, eV": {"r²SCAN": 2.24, "PBEsol": 2.25, "RPBE": 1.99, "optB86b-vdW": 2.03}}, "directions": "That barrier is for travel in all three dimensions."}, "rates": {"about": "Each is log₁₀ of a rate in s⁻¹, as ν exp(−E/kT) with that functional's energy. ν is 4.5 THz, the frequency in a sine-shaped well of the limiting hop's r²SCAN height, length and mass. That leaves out the entropy and the number of equivalent hops, which can add two or more decades, and an error of 0.1 eV is 0.75 decades at 400 °C.", "one pair's passages over the highest saddle": {"100 °C": {"r²SCAN": -17.6, "PBEsol": -17.8, "RPBE": -14.2, "optB86b-vdW": -14.7}, "400 °C": {"r²SCAN": -4.1, "PBEsol": -4.2, "RPBE": -2.2, "optB86b-vdW": -2.5}, "800 °C": {"r²SCAN": 2.1, "PBEsol": 2.1, "RPBE": 3.3, "optB86b-vdW": 3.1}}}, "the lowest form, in r²SCAN": {"form": "The guest is on a site of Si, 0.0 Å from its centre. Empty site: Si (4.1 Å from the guest).", "guest's nearest atoms' distances, Å": {"Ru": [2.56, 2.56, 2.58, 2.58, 2.59, 2.59, 2.59, 2.59], "Si": [2.84, 2.84, 2.86, 2.86, 2.86, 2.87]}, "guest's Bader charge, e": 0.2, "guest's Bader volume, Å³": 9.9, "guest's moment, μB": 0.0, "relaxation volume, Å³": -6.5, "atoms around the guest (x y z from it, Å)": "Ru 1.46 -1.52 1.46; Ru 1.46 1.52 1.46; Ru -1.49 1.49 -1.49; Ru -1.49 -1.49 -1.49; Ru -1.50 -1.48 1.50; Ru -1.50 1.49 1.50; Ru 1.50 1.49 -1.51; Ru 1.50 -1.48 -1.51; Si 0.02 -2.84 0.02; Si 0.02 2.84 0.02; Si 0.09 0.00 2.86; Si 0.00 0.00 -2.86; Si 2.86 0.00 0.10; Si -2.87 0.00 0.00"}, "the highest saddle, in r²SCAN": {"on a hop in which": "the guest moves 2.77 Å", "guest's nearest atoms' distances, Å": {"Ru": [2.31, 2.31, 2.31, 2.31]}, "guest's Bader charge, e": 0.1, "guest's Bader volume, Å³": 12.4, "guest's moment, μB": 0.0, "relaxation volume, Å³": 0.3, "atoms around the guest (x y z from it, Å)": "Ru -1.63 0.00 1.64; Ru 1.63 0.00 1.64; Ru -1.63 0.00 -1.64; Ru 1.63 0.00 -1.64; Si 2.84 1.44 0.00; Si 2.84 -1.44 0.00; Si -2.84 1.44 0.00; Si -2.84 -1.44 0.00; Si 0.00 1.44 2.84; Si 0.00 -1.44 2.84; Si 0.00 1.44 -2.84; Si 0.00 -1.44 -2.84"}, "path": {"about": "Energies here are r²SCAN's with the quicker settings, over form A, which is the lowest with the final ones. These hops can be repeated without end, and each round advances the guest by 2.06 Å along [1 0 -1] on average.", "forms": {"A": {"energy, eV": 0.0, "form": "The guest is on a site of Si, 0.0 Å from its centre. Empty site: Si (4.1 Å from the guest)."}, "B": {"energy, eV": 0.32, "form": "The guest is on a site of Si, 0.07 Å from its centre. Empty site: Si (2.8 Å from the guest)."}}, "hops": [{"from": "A", "to": "B", "in which": "an atom of Si moves 2.73 Å", "top, eV": 1.98}, {"from": "B", "to": "B", "in which": "the guest moves 2.77 Å", "top, eV": 2.33}, {"from": "B", "to": "A", "in which": "an atom of Si moves 2.73 Å", "top, eV": 1.98}]}, "notes_on_the_results": {"doubts": ["In r²SCAN the guest and a vacancy on the Si sites still repel by 0.49 eV when 5.05 Å apart. If that comes from the cell's size, that site's solution, binding and activation energies are off by up to as much."]}, "run_times": ["r²SCAN relaxation of the perfect supercell, in our DFT code (108 atoms): 90 s on 16 vCPUs (Intel Xeon).", "r²SCAN single points at the full cutoff, on the fine mesh with a search for lower electronic states, and on the coarse mesh, in our DFT code, 5 runs (107 to 108 atoms): 41 to 52 s each on one H100.", "single points in PBEsol, RPBE, optB86b-vdW, in our DFT code, 4 runs (107 to 108 atoms): 11 to 23 s each on one H100.", "relaxations of a reference crystal or molecule in each functional, in our DFT code, 8 runs (1 to 8 atoms): 6 to 13 s each on 8 vCPUs (AMD EPYC).", "a search for forms and paths with the learned potential PET-OMat-S 1.0, which only proposes structures (107 atoms): 270 s on 8 vCPUs (Intel Xeon).", "a stretch of the search for the lowest path, which is many r²SCAN relaxations and elastic bands, in our DFT code (107 atoms): 90 s on one H100.", "a search for single sites' forms with the learned potential PET-OMat-S 1.0, which only proposes structures, 2 runs (107 to 108 atoms): 31 to 144 s each on 4 vCPUs (Intel Xeon).", "r²SCAN relaxations of one site, in our DFT code, 2 runs (107 to 108 atoms): 40 to 81 s each on 8 vCPUs (AMD EPYC)."]}